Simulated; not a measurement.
{"formula": "HfTiZn17", "space_group": "R3m", "property": "magnetic ground state among collinear orders", "method": {"name": "r²SCAN", "program": "dft", "known_error": "On metals with no moment on V to Ni or in an f shell in our tests, it told rightly whether a magnet has a net moment or is an antiferromagnet in 4 of 7, gave moments to 7 of 18 that have no magnetic order, and made weak magnets' moments several times too large. Its competing phases and elements may have used any of our builds. Put on one zero, their energies agreed within 0.13 meV per atom in nine of ten, but about one magnetic run in fifty ended in another state."}, "notes": ["The moments are spins alone, and a site's is that within a sphere whose radius is about 0.4 of its atom's shortest bond.", "The values with spin–orbit coupling rest on a further run, with no atom moved and the spins started along c. All the others leave it out."], "caution": "Some of these results are doubtful; see the notes after them.", "values": {"magnetic_order": "antiferromagnetic", "kind_of_order_is_decided_in_this_method": true, "net_moment_μB_per_formula_unit": 0.0, "site_moments_μB": {"Hf": [0.09, -0.09], "Ti": [0.9, -0.9]}, "with_spin_orbit": {"sizes_of_spin_moments_μB": {"Ti": 1.04}}, "without_it_on_the_same_k_points": {"sizes_of_spin_moments_μB": {"Ti": 1.04}}, "list_of_orders": [{"order": "the ground state's order (spins opposed in all of the Ti–Ti pairs at 6.56 Å)", "energy_meV_per_magnetic_atom": -17.5}, {"order": "spins opposed in 2/3 of the Ti–Ti pairs at 6.56 Å", "energy_meV_per_magnetic_atom": -12.1}, {"order": "spins opposed in 1/3 of the Ti–Ti pairs at 6.56 Å (0.7 μB on Ti)", "energy_meV_per_magnetic_atom": -4.4}, {"order": "parallel spins (0.3 μB on Ti)", "energy_meV_per_magnetic_atom": -1.8}, {"order": "no moments", "energy_meV_per_magnetic_atom": 0}]}, "structure": {"cell": {"a": 8.653, "c": 12.761}, "sites": [["Hf", "3a", 0, 0, -0.0014], ["Ti", "3a", 0, 0, 0.3368], ["Zn", "3a", 0, 0, 0.5632], ["Zn", "3a", 0, 0, 0.7656], ["Zn", "9b", 0.1629, 0.8371, 0.1504], ["Zn", "9b", 0.1692, 0.8308, 0.5013], ["Zn", "9b", 0.1753, 0.8247, 0.8475], ["Zn", "18c", 0.0283, 0.359, 0.333]], "relaxed_in": "r²SCAN", "starting_structure": "a calculated one from the Alexandria database"}, "ground_state": {"method": "r²SCAN", "program": "dft", "energy_above_hull_meV_per_atom": 30}, "notes_on_the_results": {"notes": ["By their coarse meshes of k-points, the list's energies can be several meV off.", "Spins are opposed in all of the Ti–Ti pairs at 6.56 Å and in none at 8.65 Å. The spins form alternating (001) layers, 4.3 Å apart. Only some starts reach its moments, and DFT often gives such a metal moments that the real one lacks, so this one's may not be real.", "This is the lowest state found from seven collinear starts. The list's distances and energies, per Ti, are from rougher runs with fewer k-points, on the structure relaxed from parallel spins. With the two compared states relaxed and with the full k-points, this state lies 12.8 meV per Ti below the state without moments."]}}